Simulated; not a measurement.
{"formula": "BaCr2P2", "space_group": "I4/mmm", "property": "relaxed structure and formation energy", "method": {"name": "r²SCAN", "program": "dft", "known_error": "On magnetic metals in our tests, it missed measured formation enthalpies by 0.08 eV per atom and volumes by 2% on average. Its competing phases and elements may have used any of our builds. Put on one zero, their energies agreed within 0.13 meV per atom in nine of ten, but about one magnetic run in fifty ended in another state."}, "notes": ["A learned potential took the relaxation's first steps, and DFT finished it. No distortion of lower symmetry was looked for, except any that an order of spins or orbitals brings, so the crystal may be unstable against one.", "The hull is built from a list of measured and predicted phases of these elements, in the same method. Most of those were relaxed by a learned potential and then loosely by DFT, which in a few left the potential's cell as it was.", "In our tests the cohesive energies of 22 transition metals missed by 0.4 eV per atom on average, and a compound carries its elements' errors in proportion.", "The states at the Fermi level are averaged over about 0.1 eV.", "The formation energy is relative to bcc Ba, antiferromagnetic bcc Cr and black P (measured enthalpies usually start from red P or else from white P, which lies higher).", "Our list of phases has no other structure of this formula, so none was compared.", "r²SCAN puts the magnetic metals Cr, Fe and Co too low in energy beside many of their compounds, so one that has been made can seem unstable, most of all where that element is among its competing phases. In our tests, the formation energies of CoSb, Co₂P, Zr₂Co, HfCo₂, FeGe, FeSi and Cr₃Si lay about 0.1 to 0.2 eV per atom above measured ones, but those of Pt's alloys with Cr or Fe (CrPt₃, FePt, FePt₃ and Fe₃Pt) lay about as far below.", "r²SCAN can give a metal moments that are too large, or that the real one lacks, and can choose the wrong order.", "r²SCAN's large moments on Cr made several metals' volumes over 5% too large in our tests."], "values": {"formation_energy_eV_per_atom": -0.839, "energy_above_hull_meV_per_atom": 0, "cohesive_energy_eV_per_atom": 4.0, "band_gap_eV": 0.0, "states_at_fermi_level_per_eV_per_atom": 0.52, "unenhanced_sommerfeld_coefficient_mJ_per_K2_per_mol_of_atoms": 1.23, "density_g_per_cm3": 4.9, "volume_Å3_per_atom": 20.56, "magnetic_order": "antiferromagnetic", "kind_of_order_is_decided_in_this_method": true, "net_moment_μB_per_formula_unit": 0.0, "dimensions_of_bonding": 3, "is_polar": false, "nearest_neighbours_Å": {"Cr–P": 2.4, "Ba–P": 3.4}, "neighbours": {"Ba": "8 P at 3.40 Å [BaP₈ cube]", "Cr": "4 P at 2.40 Å and 4 Cr at 2.85 Å [CrP₄ tetrahedron, angles 107 to 114°]", "P": "4 Cr at 2.40 Å and 4 Ba at 3.40 Å"}, "shortest_distances_of_other_pairs_Å": {"Ba–Cr": 3.76}, "lowest_mixture_of_other_formulas": [{"formula": "Ba5P4", "space_group": "Cmce", "share_of_atoms": 0.36, "formation_energy_eV_per_atom": -1.27, "structure_is_from": "the Materials Project"}, {"formula": "Cr2P", "space_group": "P-62m", "share_of_atoms": 0.36, "formation_energy_eV_per_atom": -0.406, "structure_is_from": "the Materials Project"}, {"formula": "Cr4P3", "space_group": "C2/m", "share_of_atoms": 0.28, "formation_energy_eV_per_atom": -0.501, "structure_is_by_analogy": true}], "energy_above_that_mixture_meV_per_atom": -96}, "structure": {"cell": {"a": 4.024, "c": 12.7}, "sites": [["Ba", "2a", 0, 0, 0], ["Cr", "4d", 0, 0.5, 0.25], ["P", "4e", 0, 0, 0.3529]], "relaxed_in": "r²SCAN", "before_relaxation": {"source": "a calculated one, made by putting other elements into a structure from the Materials Project or the Crystallography Open Database and relaxing it with the learned potential PET-OMat", "space_group": "I4/mmm", "cell": {"a": 4.013, "c": 12.526}, "sites": [["Ba", "2a", 0, 0, 0], ["Cr", "4d", 0, 0.5, 0.25], ["P", "4e", 0, 0, 0.3463]]}}, "notes_on_the_results": {"notes": ["Through its 8 P, Ba shares faces with 4 Ba, edges with 4 Ba and 8 Cr, and corners with 16 Cr. Through its 4 P, Cr shares edges with 4 Ba and 4 Cr, and corners with 8 Ba and 4 Cr (Cr–P–Cr 114°).", "The relaxed crystal is itself among the listed phases, one built by analogy with a form of BaMn₂P₂."]}, "run_times": {"relaxation_and_ground_state": ["The learned potential PET-OMat, first guess at the structure, which DFT may not use (5 atoms): 8 s on 4 vCPUs (Intel Xeon).", "r²SCAN single point, 10 runs: from 6 s (5 atoms, 400 k-points, light settings) to 16 s (10 atoms, 200 k-points, spin-polarised, light settings) on 4 vCPUs (AMD EPYC), summing to 2.1 min.", "r²SCAN single point, 3 runs (spin-polarised): from 6 s (10 atoms, 288 k-points, light settings) to 10 s (20 atoms, 100 k-points, light settings) on 16 vCPUs (AMD EPYC), summing to 25 s.", "r²SCAN relaxation, 2 runs (5 atoms, 400 k-points, spin-polarised): 17 s (5 steps) and 24 s (6 steps) on 4 vCPUs (AMD EPYC).", "r²SCAN relaxation, 4 runs (spin-polarised): from 11 s (10 atoms, 243 k-points, 6 steps) to 16 s (10 atoms, 200 k-points, 7 steps) on 16 vCPUs (AMD EPYC), summing to 53 s.", "r²SCAN single point with band energies (10 atoms, 432 k-points, bands at 130 k-points, spin-polarised): 14 s on 16 vCPUs (AMD EPYC).", "Together these used 36 vCPU-minutes."]}}